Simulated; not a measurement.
{"material": "amorphous Hf₀.₇Al₀.₃O₁.₃₅N₀.₃₄ on Si", "family": "amorphous insulators on silicon, germanium and other cubic channels", "design": {"channel": "Si", "host": "Hf", "guest": "Al", "share": 0.3, "nitrogen": 0.2}, "what": "one periodic stack of amorphous Hf₀.₇Al₀.₃O₁.₃₅N₀.₃₄ and Si(001), with two interfaces", "formula": "Al13Hf30N17O70Si88", "method": "A stack is periodic, with two abrupt interfaces on Si(001), and has no native oxide, interlayer, hydrogen or fixed charge. The insulator has just enough extra anions to take the electrons of the faces' cut bonds. The insulator was melted and quenched between the faces by the learned potential PET-MAD, with every mass set to 25 u, under restraints that keep the channel whole, its back bonds free of anions, the anions apart and the film unpolarised. Then r²SCAN relaxed it for up to about eight steps at one k-point, with the channel's inner planes held, and lined up the two sides by the potentials at their atoms. The insulator's edges are medians over 6 cells of the glass alone, which PET-MAD quenched and r²SCAN relaxed. They are from PBE0 with 1/ε∞ of exact exchange, in one snapshot of PET-MAD's zero-point and 300 K vibrations. The channel's edges are HSE06's at r²SCAN's lattice, with the valence edge raised as spin–orbit coupling raises r²SCAN's. The code is our DFT code, but for the channel's lattice and spin–orbit shift and the glass's ε∞, which are VASP's.", "check_against_measurements": {"summary": "This method failed its check, against internal photoemission from one group on 12 channels and photoemission from seven groups on silicon. Between channels, a change in the insulator's conduction edge over the channel's valence edge was 0.68 eV off (root mean square), where 0.5 was allowed and predicting no change gives 0.70. A change of insulator was 0.69 eV off for electrons, against 0.64, and 0.87 for holes, against 0.92. Without silica, both were about twice as far off as predicting no change. Against internal photoemission, the conduction edges of insulators other than silica lay 0.5 eV too low on silicon, on average, and 0.5 eV too high on germanium. Barriers for holes were 0.7 eV too high on average, and Al₂O₃'s and HfO₂'s on silicon 0.9 to 2.3 eV too high. Nine of the alloy channels weren't compared, SiGe among them. The channel's gap, which the barrier for electrons subtracts, is unchecked, as are the density, the permittivity and the bonds.", "properties": {}}, "caveats": ["The potential feels no long-range field, and it sets where the ions near the interface end up, and so the interface's dipole. Melting eight pairs again in r²SCAN moved their mean barriers by up to 0.7 eV, and the standard errors leave that out.", "A stack has a gap if r²SCAN gives it over 0.3 eV at its one k-point. The others are averaged in, and the mean is unsound if they are the majority.", "By our own rule, a cell is partly crystallised if its cations' strongest Bragg peak is over half a perfect crystal's. Glassy ones have 0.15 to 0.4 of it, and some lie between.", "The hybrid's gaps of these glasses can miss those of real films by about 2 eV either way. Silica's is 9.9 eV against a measured 8.9 (Afanas'ev and Stesmans, 2000)."], "against_photoemission": "This very pair wasn't compared. In the check's Al₂Hf₂O₇ on Si, the insulator's conduction edge over the channel's valence edge is 0.76 eV below one group's measured value, and the barrier for holes is 1.77 eV above one group's measured value. Nitrogen moves the valence edge, and this design may miss by another amount.", "this_stack": {"electron_barrier_ev": 1.247, "hole_barrier_ev": 2.541, "r2scan_gap_at_one_k_point_ev": 1.189}, "mean_of_all_stacks": {"electron_barrier_ev": 1.181, "hole_barrier_ev": 2.602, "percent_with_a_gap": 80.0}, "partly_crystallised": false, "strongest_bragg_peak_of_the_cations": 0.196, "mean_atom_of_the_channel_faces": {"bonds_to_insulator_anions": 2.0, "bonds_to_insulator_cations": 0.062, "bonds_along_the_face": 0.0, "share_with_under_four_bonds": 0.0}, "largest_force_left_ev_angstrom": 0.021, "quench_ps": 13.8, "structure_from_learned_potential": {"lattice_angstrom": [[10.88, 0.0, 0.0], [0.0, 10.88, 0.0], [0.0, 0.0, 29.663]], "sites_fractional": [["Si", 0.0593, 0.0247, 0.4624], ["Si", 0.2409, 0.2286, 0.4547], ["Si", 0.9827, 0.4718, 0.4628], ["Si", 0.2755, 0.7604, 0.4646], ["Si", 0.457, 0.9859, 0.4539], ["Si", 0.7736, 0.2717, 0.455], ["Si", 0.5457, 0.529, 0.4667], ["Si", 0.727, 0.7602, 0.4588], ["Si", 0.122, 0.3713, 0.4136], ["Si", 0.3654, 0.1227, 0.4045], ["Si", 0.1357, 0.8687, 0.4147], ["Si", 0.3847, 0.6186, 0.4194], ["Si", 0.6329, 0.3855, 0.4126], ["Si", 0.8903, 0.1208, 0.4174], ["Si", 0.6136, 0.8832, 0.4111], ["Si", 0.8781, 0.6331, 0.4198], ["Si", 0.9999, 0.2482, 0.367], ["Si", 0.2449, 0.9926, 0.3636], ["Si", 0.001, 0.7506, 0.3695], ["Si", 0.2529, 0.4999, 0.3702], ["Si", 0.5037, 0.2548, 0.3672], ["Si", 0.754, 0.0036, 0.3692], ["Si", 0.4962, 0.7469, 0.3677], ["Si", 0.7571, 0.5099, 0.3678], ["Si", 0.125, 0.125, 0.3209], ["Si", 0.375, 0.375, 0.3209], ["Si", 0.125, 0.625, 0.3209], ["Si", 0.375, 0.875, 0.3209], ["Si", 0.625, 0.125, 0.3209], ["Si", 0.875, 0.375, 0.3209], ["Si", 0.625, 0.625, 0.3209], ["Si", 0.875, 0.875, 0.3209], ["Si", 0.0, 0.0, 0.2751], ["Si", 0.25, 0.25, 0.2751], ["Si", 0.0, 0.5, 0.2751], ["Si", 0.25, 0.75, 0.2751], ["Si", 0.5, 0.0, 0.2751], ["Si", 0.75, 0.25, 0.2751], ["Si", 0.5, 0.5, 0.2751], ["Si", 0.75, 0.75, 0.2751], ["Si", 0.125, 0.375, 0.2292], ["Si", 0.375, 0.125, 0.2292], ["Si", 0.125, 0.875, 0.2292], ["Si", 0.375, 0.625, 0.2292], ["Si", 0.625, 0.375, 0.2292], ["Si", 0.875, 0.125, 0.2292], ["Si", 0.625, 0.875, 0.2292], ["Si", 0.875, 0.625, 0.2292], ["Si", 0.0, 0.25, 0.1834], ["Si", 0.25, 0.0, 0.1834], ["Si", 0.0, 0.75, 0.1834], ["Si", 0.25, 0.5, 0.1834], ["Si", 0.5, 0.25, 0.1834], ["Si", 0.75, 0.0, 0.1834], ["Si", 0.5, 0.75, 0.1834], ["Si", 0.75, 0.5, 0.1834], ["Si", 0.125, 0.125, 0.1375], ["Si", 0.375, 0.375, 0.1375], ["Si", 0.125, 0.625, 0.1375], ["Si", 0.375, 0.875, 0.1375], ["Si", 0.625, 0.125, 0.1375], ["Si", 0.875, 0.375, 0.1375], ["Si", 0.625, 0.625, 0.1375], ["Si", 0.875, 0.875, 0.1375], ["Si", 0.0047, 0.996, 0.0902], ["Si", 0.2493, 0.2485, 0.0909], ["Si", 0.9987, 0.5002, 0.0918], ["Si", 0.2473, 0.7552, 0.0869], ["Si", 0.4992, 0.0002, 0.0924], ["Si", 0.7462, 0.2566, 0.0933], ["Si", 0.4935, 0.511, 0.09], ["Si", 0.7483, 0.7499, 0.0893], ["Si", 0.1216, 0.3725, 0.0454], ["Si", 0.379, 0.1263, 0.046], ["Si", 0.1239, 0.8823, 0.0363], ["Si", 0.3751, 0.6327, 0.0382], ["Si", 0.6258, 0.3903, 0.0477], ["Si", 0.8707, 0.1239, 0.0514], ["Si", 0.6158, 0.8745, 0.0443], ["Si", 0.8787, 0.6255, 0.0441], ["Si", 0.9683, 0.2653, 0.0035], ["Si", 0.2705, 0.0069, 0.9919], ["Si", 0.0166, 0.7223, 0.9933], ["Si", 0.2271, 0.5113, 0.9991], ["Si", 0.5277, 0.2413, 0.0059], ["Si", 0.7276, 0.0214, 0.0046], ["Si", 0.4735, 0.7915, 0.9908], ["Si", 0.7683, 0.4858, 0.9981], ["O", 0.3522, 0.7357, 0.7566], ["O", 0.0862, 0.1395, 0.7529], ["Al", 0.8802, 0.8178, 0.8217], ["Hf", 0.954, 0.5571, 0.7915], ["Hf", 0.933, 0.1071, 0.6209], ["O", 0.9984, 0.7126, 0.568], ["Hf", 0.4988, 0.2631, 0.516], ["O", 0.9869, 0.4932, 0.9053], ["N", 0.799, 0.0019, 0.9532], ["O", 0.468, 0.3035, 0.961], ["O", 0.6152, 0.3008, 0.6992], ["N", 0.8265, 0.0221, 0.5724], ["Al", 0.3482, 0.0333, 0.8508], ["Hf", 0.8003, 0.7363, 0.7159], ["O", 0.5585, 0.4188, 0.6214], ["N", 0.2148, 0.7005, 0.6309], ["O", 0.7452, 0.5454, 0.9482], ["N", 0.5666, 0.9422, 0.5772], ["Hf", 0.6598, 0.2497, 0.6316], ["O", 0.4609, 0.5002, 0.778], ["Hf", 0.1192, 0.7882, 0.8772], ["O", 0.398, 0.1995, 0.8679], ["O", 0.4802, 0.2117, 0.7762], ["O", 0.7205, 0.2204, 0.8821], ["Hf", 0.08, 0.1247, 0.8989], ["O", 0.8097, 0.51, 0.8351], ["Hf", 0.7789, 0.1875, 0.9414], ["O", 0.6367, 0.6485, 0.4779], ["O", 0.9434, 0.6213, 0.7298], ["O", 0.8405, 0.2615, 0.598], ["Hf", 0.1641, 0.4903, 0.8903], ["N", 0.7177, 0.6406, 0.657], ["Al", 0.0122, 0.986, 0.7428], ["Hf", 0.5901, 0.8239, 0.8827], ["N", 0.1637, 0.1239, 0.4875], ["O", 0.3484, 0.3015, 0.4819], ["O", 0.322, 0.1007, 0.7049], ["O", 0.8482, 0.355, 0.9858], ["Hf", 0.6729, 0.0334, 0.5352], ["O", 0.5959, 0.1893, 0.5698], ["O", 0.5454, 0.7639, 0.9441], ["Hf", 0.8742, 0.6424, 0.6183], ["O", 0.0193, 0.95, 0.8977], ["O", 0.1986, 0.5336, 0.7317], ["O", 0.3595, 0.2023, 0.5673], ["N", 0.9544, 0.7459, 0.9407], ["Al", 0.7397, 0.0064, 0.7036], ["Hf", 0.6208, 0.5043, 0.6872], ["O", 0.3696, 0.8765, 0.4753], ["N", 0.7825, 0.8289, 0.8733], ["O", 0.2088, 0.662, 0.9066], ["O", 0.0536, 0.509, 0.5094], ["O", 0.3668, 0.8944, 0.9782], ["O", 0.9738, 0.6911, 0.8454], ["O", 0.281, 0.4645, 0.5779], ["O", 0.8729, 0.3727, 0.4755], ["O", 0.5885, 0.0414, 0.7234], ["Al", 0.3353, 0.1518, 0.7607], ["O", 0.3393, 0.0113, 0.7892], ["O", 0.8551, 0.9306, 0.7352], ["O", 0.7168, 0.8764, 0.671], ["O", 0.2549, 0.4365, 0.9511], ["Hf", 0.099, 0.2624, 0.808], ["N", 0.9843, 0.2876, 0.6794], ["O", 0.0358, 0.9453, 0.5096], ["O", 0.0162, 0.9, 0.7985], ["O", 0.1373, 0.8774, 0.723], ["Hf", 0.4426, 0.3426, 0.8236], ["Hf", 0.9043, 0.8684, 0.5488], ["O", 0.0446, 0.9436, 0.5963], ["O", 0.7691, 0.8673, 0.4975], ["O", 0.9417, 0.3679, 0.7776], ["Hf", 0.7919, 0.3017, 0.8286], ["O", 0.7953, 0.7147, 0.7859], ["Hf", 0.8335, 0.3217, 0.7222], ["O", 0.3315, 0.4707, 0.8516], ["N", 0.454, 0.849, 0.6687], ["N", 0.2342, 0.0998, 0.9457], ["N", 0.1171, 0.1848, 0.6022], ["O", 0.1193, 0.6117, 0.9886], ["N", 0.759, 0.2067, 0.77], ["N", 0.5224, 0.4585, 0.5186], ["O", 0.0306, 0.0303, 0.6766], ["O", 0.5656, 0.6834, 0.8422], ["O", 0.1669, 0.3015, 0.8886], ["Hf", 0.6377, 0.5706, 0.7983], ["O", 0.9439, 0.7656, 0.6604], ["Al", 0.4575, 0.0173, 0.6858], ["Hf", 0.3215, 0.2574, 0.9265], ["O", 0.781, 0.1315, 0.6685], ["Al", 0.46, 0.7259, 0.712], ["Al", 0.6097, 0.1929, 0.745], ["O", 0.4352, 0.5772, 0.6815], ["Hf", 0.1378, 0.5992, 0.558], ["N", 0.3046, 0.9569, 0.5947], ["Al", 0.4466, 0.0616, 0.5916], ["Hf", 0.6214, 0.8076, 0.6192], ["Hf", 0.257, 0.5283, 0.6709], ["Al", 0.2514, 0.2995, 0.5989], ["O", 0.6834, 0.2101, 0.4929], ["O", 0.1777, 0.1133, 0.8416], ["O", 0.4885, 0.9609, 0.8664], ["O", 0.9774, 0.2024, 0.952], ["Hf", 0.2838, 0.5619, 0.7893], ["O", 0.2728, 0.2923, 0.7831], ["O", 0.6174, 0.3922, 0.8274], ["O", 0.4705, 0.6984, 0.5923], ["N", 0.6422, 0.1489, 0.9872], ["O", 0.1141, 0.4713, 0.8186], ["O", 0.6053, 0.6755, 0.7345], ["Hf", 0.1732, 0.0465, 0.5588], ["Al", 0.8777, 0.889, 0.9205], ["Hf", 0.1033, 0.8502, 0.6545], ["O", 0.7348, 0.4797, 0.743], ["O", 0.1845, 0.702, 0.8147], ["Hf", 0.4629, 0.5197, 0.5785], ["O", 0.252, 0.8953, 0.8546], ["N", 0.2526, 0.346, 0.6582], ["Hf", 0.8591, 0.6145, 0.9012], ["O", 0.231, 0.7015, 0.5136], ["O", 0.9955, 0.4996, 0.6079], ["O", 0.77, 0.7514, 0.5789], ["O", 0.7791, 0.407, 0.658], ["O", 0.957, 0.2191, 0.852], ["Al", 0.3535, 0.8046, 0.6179], ["Hf", 0.2292, 0.8588, 0.7832], ["Hf", 0.1455, 0.2001, 0.6815], ["O", 0.4967, 0.0716, 0.4973], ["O", 0.5096, 0.1188, 0.6432], ["Al", 0.9242, 0.3691, 0.6306]]}, "structure_after_r2scan": {"lattice_angstrom": [[10.88, 0.0, 0.0], [0.0, 10.88, 0.0], [0.0, 0.0, 29.663]], "sites_fractional": [["Si", 0.057, 0.0225, 0.4618], ["Si", 0.2399, 0.2251, 0.4544], ["Si", 0.9798, 0.4697, 0.4621], ["Si", 0.2742, 0.7597, 0.464], ["Si", 0.4565, 0.9828, 0.4535], ["Si", 0.7737, 0.2702, 0.4548], ["Si", 0.5442, 0.5266, 0.4668], ["Si", 0.7254, 0.7549, 0.458], ["Si", 0.1213, 0.3701, 0.4141], ["Si", 0.3647, 0.1203, 0.4045], ["Si", 0.134, 0.8677, 0.4146], ["Si", 0.3837, 0.6169, 0.4197], ["Si", 0.6314, 0.3826, 0.4128], ["Si", 0.8897, 0.1192, 0.4177], ["Si", 0.6141, 0.8812, 0.4111], ["Si", 0.8775, 0.631, 0.4194], ["Si", 0.9997, 0.2474, 0.3669], ["Si", 0.2441, 0.9911, 0.3633], ["Si", 0.0, 0.7494, 0.369], ["Si", 0.2516, 0.499, 0.37], ["Si", 0.5025, 0.2529, 0.367], ["Si", 0.7537, 0.0029, 0.3689], ["Si", 0.495, 0.7457, 0.3675], ["Si", 0.7554, 0.5081, 0.3677], ["Si", 0.125, 0.125, 0.3209], ["Si", 0.375, 0.375, 0.3209], ["Si", 0.125, 0.625, 0.3209], ["Si", 0.375, 0.875, 0.3209], ["Si", 0.625, 0.125, 0.3209], ["Si", 0.875, 0.375, 0.3209], ["Si", 0.625, 0.625, 0.3209], ["Si", 0.875, 0.875, 0.3209], ["Si", 0.0, 0.0, 0.2751], ["Si", 0.25, 0.25, 0.2751], ["Si", 0.0, 0.5, 0.2751], ["Si", 0.25, 0.75, 0.2751], ["Si", 0.5, 0.0, 0.2751], ["Si", 0.75, 0.25, 0.2751], ["Si", 0.5, 0.5, 0.2751], ["Si", 0.75, 0.75, 0.2751], ["Si", 0.125, 0.375, 0.2292], ["Si", 0.375, 0.125, 0.2292], ["Si", 0.125, 0.875, 0.2292], ["Si", 0.375, 0.625, 0.2292], ["Si", 0.625, 0.375, 0.2292], ["Si", 0.875, 0.125, 0.2292], ["Si", 0.625, 0.875, 0.2292], ["Si", 0.875, 0.625, 0.2292], ["Si", 0.0, 0.25, 0.1834], ["Si", 0.25, 0.0, 0.1834], ["Si", 0.0, 0.75, 0.1834], ["Si", 0.25, 0.5, 0.1834], ["Si", 0.5, 0.25, 0.1834], ["Si", 0.75, 0.0, 0.1834], ["Si", 0.5, 0.75, 0.1834], ["Si", 0.75, 0.5, 0.1834], ["Si", 0.125, 0.125, 0.1375], ["Si", 0.375, 0.375, 0.1375], ["Si", 0.125, 0.625, 0.1375], ["Si", 0.375, 0.875, 0.1375], ["Si", 0.625, 0.125, 0.1375], ["Si", 0.875, 0.375, 0.1375], ["Si", 0.625, 0.625, 0.1375], ["Si", 0.875, 0.875, 0.1375], ["Si", 0.0049, 0.9954, 0.0905], ["Si", 0.2494, 0.2478, 0.0912], ["Si", 0.999, 0.4992, 0.0919], ["Si", 0.2472, 0.7543, 0.087], ["Si", 0.4989, 0.9999, 0.0924], ["Si", 0.7466, 0.2561, 0.0936], ["Si", 0.4941, 0.5098, 0.0904], ["Si", 0.7485, 0.7487, 0.0898], ["Si", 0.1209, 0.37, 0.0454], ["Si", 0.3764, 0.1247, 0.046], ["Si", 0.1218, 0.8799, 0.0362], ["Si", 0.3748, 0.6303, 0.0385], ["Si", 0.6235, 0.3871, 0.048], ["Si", 0.8692, 0.1213, 0.0519], ["Si", 0.6155, 0.8715, 0.0448], ["Si", 0.8774, 0.6234, 0.0444], ["Si", 0.9664, 0.2621, 0.004], ["Si", 0.2699, 0.002, 0.9925], ["Si", 0.0154, 0.7185, 0.9935], ["Si", 0.2262, 0.5097, 0.9996], ["Si", 0.5258, 0.2382, 0.0062], ["Si", 0.7269, 0.0185, 0.0055], ["Si", 0.4734, 0.788, 0.9922], ["Si", 0.7676, 0.4821, 0.9993], ["O", 0.3497, 0.7311, 0.7559], ["O", 0.081, 0.1307, 0.7524], ["Al", 0.8711, 0.815, 0.8213], ["Hf", 0.9548, 0.5536, 0.7924], ["Hf", 0.9297, 0.0985, 0.6194], ["O", 0.995, 0.7054, 0.5687], ["Hf", 0.499, 0.2609, 0.515], ["O", 0.9855, 0.4927, 0.9039], ["N", 0.7972, 0.9985, 0.9538], ["O", 0.4679, 0.3, 0.9609], ["O", 0.6213, 0.2952, 0.6983], ["N", 0.8242, 0.0115, 0.5722], ["Al", 0.3418, 0.0291, 0.8501], ["Hf", 0.7942, 0.7309, 0.7153], ["O", 0.5579, 0.4129, 0.6206], ["N", 0.2128, 0.6979, 0.6299], ["O", 0.7447, 0.5403, 0.9491], ["N", 0.5662, 0.9388, 0.5752], ["Hf", 0.66, 0.2446, 0.6299], ["O", 0.4573, 0.4954, 0.7772], ["Hf", 0.1121, 0.7847, 0.8754], ["O", 0.3955, 0.1957, 0.8676], ["O", 0.4791, 0.2099, 0.7742], ["O", 0.7227, 0.218, 0.8824], ["Hf", 0.0766, 0.1214, 0.899], ["O", 0.807, 0.5072, 0.8343], ["Hf", 0.7763, 0.1831, 0.9421], ["O", 0.6361, 0.6452, 0.4787], ["O", 0.9392, 0.6185, 0.7312], ["O", 0.8426, 0.2552, 0.5975], ["Hf", 0.1647, 0.4847, 0.8909], ["N", 0.712, 0.6356, 0.6565], ["Al", 0.0069, 0.9787, 0.7421], ["Hf", 0.5838, 0.818, 0.8829], ["N", 0.1612, 0.1207, 0.4873], ["O", 0.3477, 0.2973, 0.4819], ["O", 0.3199, 0.0948, 0.7038], ["O", 0.8473, 0.352, 0.9865], ["Hf", 0.6737, 0.0276, 0.5328], ["O", 0.5959, 0.182, 0.569], ["O", 0.5443, 0.7599, 0.945], ["Hf", 0.8679, 0.6291, 0.6175], ["O", 0.0138, 0.9473, 0.8967], ["O", 0.198, 0.526, 0.7304], ["O", 0.3643, 0.2053, 0.5673], ["N", 0.9523, 0.7422, 0.9408], ["Al", 0.7366, 0.0002, 0.7015], ["Hf", 0.6162, 0.499, 0.6862], ["O", 0.3688, 0.8747, 0.4757], ["N", 0.7766, 0.8227, 0.8743], ["O", 0.2039, 0.6594, 0.9042], ["O", 0.0511, 0.5073, 0.5086], ["O", 0.3675, 0.8906, 0.9792], ["O", 0.9659, 0.6896, 0.8447], ["O", 0.2778, 0.4619, 0.5786], ["O", 0.8702, 0.3719, 0.4765], ["O", 0.5872, 0.0366, 0.7221], ["Al", 0.3353, 0.147, 0.7594], ["O", 0.3368, 0.0078, 0.7885], ["O", 0.851, 0.9246, 0.7332], ["O", 0.7137, 0.8713, 0.669], ["O", 0.2567, 0.4357, 0.9519], ["Hf", 0.095, 0.2544, 0.8057], ["N", 0.9846, 0.2837, 0.6803], ["O", 0.0322, 0.9413, 0.5088], ["O", 0.0073, 0.8957, 0.798], ["O", 0.1308, 0.8693, 0.7224], ["Hf", 0.4403, 0.3375, 0.8227], ["Hf", 0.9035, 0.8592, 0.5479], ["O", 0.043, 0.9347, 0.5956], ["O", 0.7686, 0.8604, 0.4973], ["O", 0.9381, 0.365, 0.7771], ["Hf", 0.7901, 0.2995, 0.8283], ["O", 0.7836, 0.7154, 0.7853], ["Hf", 0.8316, 0.3196, 0.7215], ["O", 0.3279, 0.4654, 0.8504], ["N", 0.4504, 0.8443, 0.6673], ["N", 0.2335, 0.0923, 0.9455], ["N", 0.117, 0.1783, 0.6021], ["O", 0.1195, 0.61, 0.9878], ["N", 0.7583, 0.2033, 0.7699], ["N", 0.5191, 0.4572, 0.519], ["O", 0.0272, 0.0225, 0.6752], ["O", 0.5602, 0.6774, 0.8424], ["O", 0.1653, 0.2966, 0.8924], ["Hf", 0.6332, 0.5681, 0.7974], ["O", 0.9387, 0.7523, 0.6595], ["Al", 0.4561, 0.012, 0.6842], ["Hf", 0.3211, 0.2505, 0.9272], ["O", 0.7795, 0.1246, 0.6669], ["Al", 0.455, 0.7202, 0.7103], ["Al", 0.6099, 0.1874, 0.7441], ["O", 0.429, 0.5717, 0.6798], ["Hf", 0.1359, 0.596, 0.557], ["N", 0.3062, 0.9558, 0.5921], ["Al", 0.4485, 0.0612, 0.5893], ["Hf", 0.6201, 0.8033, 0.6168], ["Hf", 0.2512, 0.522, 0.6689], ["Al", 0.2507, 0.2951, 0.5977], ["O", 0.6853, 0.2083, 0.4935], ["O", 0.1769, 0.1113, 0.8421], ["O", 0.4811, 0.9545, 0.8667], ["O", 0.9756, 0.1974, 0.9528], ["Hf", 0.2804, 0.5573, 0.7884], ["O", 0.2694, 0.285, 0.7821], ["O", 0.6147, 0.3879, 0.8271], ["O", 0.4679, 0.6945, 0.5913], ["N", 0.6405, 0.145, 0.9883], ["O", 0.1124, 0.465, 0.8183], ["O", 0.5988, 0.6695, 0.7333], ["Hf", 0.1692, 0.0382, 0.5577], ["Al", 0.8738, 0.8852, 0.9207], ["Hf", 0.0955, 0.8403, 0.654], ["O", 0.73, 0.4776, 0.7419], ["O", 0.1755, 0.6972, 0.812], ["Hf", 0.4599, 0.5159, 0.5788], ["O", 0.246, 0.8898, 0.8525], ["N", 0.2521, 0.339, 0.6573], ["Hf", 0.8553, 0.6112, 0.9015], ["O", 0.2279, 0.7011, 0.513], ["O", 0.9996, 0.4923, 0.6082], ["O", 0.7672, 0.7413, 0.5782], ["O", 0.7828, 0.4065, 0.6563], ["O", 0.958, 0.2182, 0.8518], ["Al", 0.3507, 0.8024, 0.6162], ["Hf", 0.227, 0.8538, 0.7816], ["Hf", 0.1442, 0.1933, 0.6791], ["O", 0.497, 0.0699, 0.4966], ["O", 0.5093, 0.1144, 0.6422], ["Al", 0.9276, 0.3616, 0.6304]]}, "definitions": "The barrier for holes is the channel's valence edge less the insulator's, and that for electrons is the insulator's conduction edge less the channel's. By our own rule, the glass's valence edge passes over one filled level for every 20 anions, which in oxides usually puts it 0.2 to 0.7 eV under the highest, and with nitrogen can put it further. Its conduction edge passes over up to as many empty levels that are spread over fewer than ten atoms.", "run_times": ["r²SCAN and HSE06 on the channel's crystal in our DFT code (8 atoms): 26 s on 16 vCPUs (Intel Xeon).", "melt, quench and vibrations of the glass with PET-MAD, 6 runs (107 atoms): 1,385 to 3,462 s each on 4 vCPUs (AMD EPYC, Intel Xeon).", "r²SCAN relaxation of the glass in our DFT code, 6 runs (107 atoms): 176 to 462 s each on 16 vCPUs (AMD EPYC, Intel Xeon).", "levels of the glass in our DFT code, once with HSE06 and twice with dielectric-dependent PBE0, 6 runs (107 atoms): 370 to 725 s each on 16 vCPUs (AMD EPYC, Intel Xeon).", "melt and quench of the insulator on the channel with PET-MAD, 10 runs (218 atoms): 1,037 to 1,689 s each on 16 vCPUs (AMD EPYC).", "r²SCAN relaxation of the stack in our DFT code, 10 runs (218 atoms): 164 to 442 s each on 16 vCPUs (Intel Xeon)."]}